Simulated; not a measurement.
{"formula": "LaAgOTe", "space_group": "P4/nmm", "property": "point defect", "of": {"defect": "O vacancy"}, "method": {"name": "HSE06 supercell at one k-point, with the atoms held where r²SCAN left them after a search in PBEsol, and corrected for its size", "program": "VASP 6.6.1, with our DFT code for the band gap and the permittivities, and pydefect 0.10.1 for the correction", "known_error": "Seven anion vacancies' levels were 0.5 eV from measured ones on average."}, "notes": ["Charges from +2 to 0 were calculated, in a supercell of 48 atoms whose images lie 9.5 Å apart. There, at one mean-value k-point, away from Γ, VASP relaxed five defect structures with PBEsol, and then, with r²SCAN, the best at each charge that the defect held. A relaxation stops, often at its first step in the second functional, once it is predicted to gain under 4 meV more in the first or 8 meV in the second, and that gain is counted. One that runs out of steps may have up to 50 meV left. The size correction (after Kumagai and Oba) uses a static permittivity of 17 to 21 by axis.", "The remaining notes are on the crystal's structure and ground state.", "r²SCAN puts Cu's and Ag's filled d levels too high, so such a compound's gap is typically 0.6 to 1.1 eV too narrow, and can close.", "With spin–orbit coupling a gap in r²SCAN is usually too narrow, so it needn't be nearer the real one than the gap without."], "caution": "Some of these results are doubtful; see the notes after them.", "structure": {"origin_choice": 2, "cell": {"a": 4.236, "c": 9.983}, "sites": [["Ag", "2a", 0.75, 0.25, 0], ["La", "2c", 0.25, 0.25, 0.3838], ["O", "2b", 0.75, 0.25, 0.5], ["Te", "2c", 0.25, 0.25, 0.802]], "relaxed_in": "r²SCAN", "starting_structure": "a calculated one, made by putting other elements into a structure from the Materials Project or the Crystallography Open Database and relaxing it with the learned potential PET-OMat"}, "values": {"host_band_gap_eV": 2.4, "stable_charges": [2, 1, 0], "further_charges_may_be_stable": true, "transition_levels": [{"charges": "+2/+1", "above_valence_band_eV": 0.61, "below_conduction_band_eV": 1.79}, {"charges": "+1/0", "above_valence_band_eV": 1.53, "below_conduction_band_eV": 0.87}]}, "ground_state": {"method": "r²SCAN", "program": "our DFT code", "energy_above_hull_meV_per_atom": 0, "magnetic_order": "none"}, "notes_on_the_results": {"notes": ["VASP then ran HSE06 on three of the defect's structures and on the perfect cell, with the atoms held. Those are the states that were stable in r²SCAN or might become so, and the hybrid hasn't tested any other charge. The valence-band top is the perfect cell's highest level, moved by r²SCAN's step from its k-point to the true top, and the gap of 2.4 eV is HSE06's by our DFT code. These values leave out spin–orbit coupling, which narrows the ground state's gap by 0.23 eV.", "As the Fermi level rises through the gap, the defect's charge goes from +2 to +1, then 0. (+2/+1) lies 0.61 eV above the valence-band top and 1.79 eV below the conduction-band bottom. (+1/0) lies 1.53 eV above the valence-band top and 0.87 eV below the conduction-band bottom. No negative state was found to be stable in the gap.", "Counting from the valence-band top, the study from r²SCAN's energies, in the same gap, has (+2/+1) at 0.62 eV; (+1/0) at 1.59 eV.", "At a charge of +2, its 4 nearest La (at first 2.41 Å away) move about 0.25 Å outwards. At a charge of +1, with one unpaired electron and 83% of the atoms' spin on four La, its 4 nearest La (at first 2.41 Å away) move about 0.1 Å outwards. At a charge of 0, its 4 nearest La (at first 2.41 Å away) move about 0.1 Å outwards.", "Much of the conduction-band bottom lies on La, whose 4f levels r²SCAN misplaces, so the defect's levels are less sure than usual. No run was made at a negative charge, since the search stops where PBEsol shows no level of the defect's own for more electrons, so such a state isn't ruled out."]}, "run_times": {"this_property": ["Our DFT code, r²SCAN single point (8 atoms, 64 k-points): 4 s on 4 vCPUs (AMD EPYC).", "Our DFT code, HSE06 single point with band energies (8 atoms, 64 k-points, bands at 2 k-points): 66 s on 16 vCPUs (Intel Xeon).", "Our DFT code, r²SCAN single point with band energies (8 atoms, 147 k-points, bands at 4 k-points): 6 s on 4 vCPUs (AMD EPYC).", "Our DFT code, r²SCAN DFPT Γ-point phonons, permittivity and Born charges with their ground state (8 atoms, 100 k-points, further k-points of its own for the field's response): 32 s on 16 vCPUs (AMD EPYC).", "pydefect, finite-size charge corrections, 7 runs: 2 to 3 s each on 4 vCPUs (AMD EPYC), summing to 16 s.", "Its runs, timed or not, include those on the perfect crystal, and the semilocal search for the defect's structures."]}}